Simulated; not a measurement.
{"material": "amorphous Ta₄₃Y₃₅Hf₂₂ oxide", "family": "amorphous high-κ oxides", "design": {"base": "Ta", "second": "Hf", "second_percent": 22, "third": "Y", "third_percent": 35, "fourth": null, "fourth_percent": 0, "nitrogen": 0}, "nominal_atomic_percent": {"Hf": 7.24, "O": 67.11, "Ta": 14.14, "Y": 11.51}, "method": "One cell of this glass, which learned potentials quenched from the melt and DFT then relaxed. One cell's values scatter about the glass's. Springs kept the hot anions from pairing. So fast a quench leaves more disorder than a real glass has, and the composition may really crystallise or unmix. VASP then calculated the cells in r²SCAN+rVV10 at one k-point, without spin. A cell counts as relaxed if no force is over 0.15 eV/Å. A learned potential proposes how the ions follow a strain or a field, and directions in which it slides are pinned. That can leave one cell's modulus a fifth too high. The moduli are Voigt's averages, an upper bound. Neighbours are counted within 1.32 times the cation's usual distance to its three nearest anions, and their means are over the cations. The mean bond length averages each kind of bond's median. The formation energy is from the elements' crystals and molecules, whose runs had their own cutoff and k-meshes, with no correction. The electrons' responses are plain r²SCAN's. The spectrum is of independent electrons on a finer mesh, with the empty bands raised by HSE06's shift. Tauc's line is fitted where α is 30,000 to 200,000 per cm, and no gap is given where it ends well below the cells' lowest transitions. The index is at 633 nm, from ε∞ in a finite field, with that spectrum's dispersion.", "check_against_measurements": {"summary": "Against measurements on dense films and bulk glasses of oxides and oxynitrides, this method's mean error, and its root-mean-square error in a change, were: density 1% low and 5% (45 cases); Young's modulus 18% low and 21% (29 cases); index 1% high and 3% (34 cases); dielectric constant κ 3% low and 37% (76 cases); Tauc gap 13% low and 23% (31 cases, and 1 with no value). Over amorphous materials of all sorts, they were 1% high and 2% for 50 bond lengths, and 1% high and 13% for 53 coordination numbers. No formation energy or thermal conductivity was compared.", "properties": {"density": {"bar": "met", "least_change_taken_as_resolved": "12%"}, "Young's modulus": {"bar": "missed, with an error in a change of 21% (23% among films), against a bar of 11% and 64% for predicting no change", "least_change_taken_as_resolved": "26%"}, "refractive index": {"bar": "missed, with an error in a change of 4.1% among films, against a bar of 3.5% and 19% for predicting no change", "least_change_taken_as_resolved": "7%"}, "dielectric constant κ": {"bar": "missed, with an error in a change of 37% (45% among films), against a bar of 15% and 90% for predicting no change", "least_change_taken_as_resolved": "57%"}, "Tauc gap": {"bar": "missed, with an error in a change of 23%, against a bar of 9% and 39% for predicting no change", "least_change_taken_as_resolved": "26%"}, "mean bond length": {"bar": "missed, with an error in a change of 2.7% among films, against a bar of 2% and 22% for predicting no change", "least_change_taken_as_resolved": "4%"}, "mean coordination number": {"bar": "missed, with an error in a change of 13% (15% among films), against a bar of 10% and 69% for predicting no change", "least_change_taken_as_resolved": "17%"}}}, "atoms_in_the_cell": {"Hf": 7, "O": 67, "Ta": 14, "Y": 12}, "density_g_per_cm3": 7.349, "youngs_modulus_gpa": 100.5, "mean_coordination": 6.182, "mean_bond_length_angstrom": 2.128, "formation_energy_ev_per_atom": -3.472, "static_dielectric_constant": 19.883, "refractive_index": 2.056, "tauc_gap_ev": 5.077, "bulk_modulus_gpa": 109.252, "shear_modulus_gpa": 37.314, "electronic_dielectric_constant": 4.085, "hse06_gap_between_levels_at_gamma_ev": 4.83, "failures": [], "structure_from_the_learned_potential": {"cubic_cell_side_angstrom": 11.049, "positions_angstrom": {"Hf": [[5.929, 3.674, 7.531], [10.219, 2.113, 3.078], [7.851, 9.436, 9.344], [5.506, 1.191, 9.633], [10.474, 4.23, 0.701], [0.034, 9.858, 7.382], [0.379, 2.703, 6.152]], "O": [[10.539, 1.321, 7.206], [7.919, 8.192, 7.675], [8.821, 7.817, 10.198], [5.15, 1.786, 7.597], [2.639, 0.677, 2.925], [3.919, 4.209, 4.346], [2.236, 7.088, 2.055], [4.03, 10.718, 0.6], [6.858, 0.184, 5.637], [9.473, 10.368, 8.393], [1.741, 4.836, 10.572], [9.764, 8.409, 3.196], [0.41, 8.566, 9.083], [1.247, 0.458, 11.03], [4.071, 10.768, 8.713], [4.826, 6.235, 2.439], [5.758, 5.705, 6.93], [7.604, 5.186, 8.748], [5.582, 2.556, 2.816], [10.499, 5.849, 9.498], [9.27, 3.737, 2.174], [6.268, 3.144, 9.46], [8.676, 1.925, 9.105], [8.287, 5.783, 5.766], [3.755, 2.011, 10.174], [10.811, 6.249, 0.954], [6.308, 9.311, 10.665], [5.124, 8.775, 2.339], [3.364, 6.699, 5.577], [4.433, 1.038, 4.997], [9.838, 3.578, 4.912], [9.19, 10.383, 10.773], [6.012, 4.14, 0.947], [1.388, 3.096, 8.079], [6.237, 3.14, 5.427], [10.436, 10.912, 3.16], [1.918, 5.927, 7.806], [10.681, 3.271, 9.932], [5.33, 8.268, 7.238], [9.492, 10.309, 5.768], [10.878, 8.158, 6.092], [7.168, 6.523, 0.608], [8.036, 2.169, 3.869], [3.491, 9.848, 5.142], [6.797, 10.91, 8.427], [2.343, 1.892, 6.059], [6.244, 0.147, 2.847], [8.501, 4.083, 10.819], [1.017, 10.49, 5.578], [9.195, 1.057, 1.533], [1.258, 4.565, 5.576], [5.004, 5.76, 9.884], [3.085, 7.741, 10.025], [7.995, 3.244, 7.043], [6.989, 4.924, 3.527], [6.484, 0.872, 0.314], [1.366, 10.947, 8.416], [3.411, 4.008, 1.597], [0.525, 2.822, 1.653], [0.638, 1.77, 4.371], [10.904, 8.766, 0.948], [11.011, 6.098, 3.725], [3.869, 4.133, 7.358], [10.353, 4.341, 7.519], [1.267, 8.704, 3.675], [6.566, 7.835, 4.788], [7.768, 9.383, 1.859]], "Ta": [[10.644, 9.533, 4.543], [6.14, 1.31, 4.29], [5.722, 10.196, 1.192], [8.942, 3.748, 8.821], [7.898, 4.0, 4.905], [0.966, 4.73, 8.884], [9.425, 10.124, 1.572], [0.403, 7.368, 2.51], [4.877, 4.326, 2.658], [6.848, 7.203, 6.497], [2.513, 0.477, 4.723], [10.556, 7.558, 10.381], [3.062, 4.899, 5.832], [6.706, 5.171, 10.544]], "Y": [[2.552, 9.905, 10.092], [8.392, 0.823, 7.078], [7.445, 2.49, 1.467], [3.504, 8.106, 3.777], [2.567, 1.799, 1.038], [10.617, 0.914, 9.72], [10.536, 5.989, 5.841], [3.991, 6.847, 8.222], [6.847, 7.314, 2.642], [3.355, 6.098, 0.449], [2.939, 1.645, 8.142], [5.128, 10.433, 6.773]]}}, "structure_relaxed_by_dft": {"cubic_cell_side_angstrom": 11.019, "positions_angstrom": {"Hf": [[5.908, 3.654, 7.507], [10.212, 2.109, 3.045], [7.842, 9.377, 9.306], [5.503, 1.159, 9.604], [10.451, 4.237, 0.699], [0.03, 9.917, 7.349], [0.39, 2.689, 6.119]], "O": [[10.504, 1.277, 7.129], [7.933, 8.122, 7.646], [8.829, 7.767, 10.153], [5.197, 1.745, 7.574], [2.658, 0.633, 2.883], [3.922, 4.233, 4.384], [2.231, 7.045, 2.083], [4.036, 10.712, 0.556], [6.838, 0.169, 5.613], [9.435, 10.358, 8.384], [1.737, 4.798, 10.579], [9.708, 8.4, 3.159], [0.426, 8.594, 9.032], [1.212, 0.445, 0.042], [4.043, 10.729, 8.675], [4.823, 6.224, 2.435], [5.665, 5.662, 6.878], [7.554, 5.178, 8.681], [5.581, 2.543, 2.788], [10.51, 5.843, 9.442], [9.245, 3.741, 2.169], [6.243, 3.142, 9.445], [8.635, 1.926, 9.077], [8.268, 5.754, 5.752], [3.748, 2.004, 10.143], [10.781, 6.251, 0.94], [6.292, 9.241, 10.622], [5.093, 8.747, 2.326], [3.332, 6.723, 5.592], [4.412, 1.035, 4.973], [9.834, 3.549, 4.894], [9.128, 10.334, 10.74], [5.992, 4.147, 0.944], [1.357, 3.047, 8.058], [6.229, 3.121, 5.395], [10.339, 10.909, 3.18], [1.978, 5.854, 7.78], [10.646, 3.272, 9.901], [5.344, 8.239, 7.259], [9.433, 10.269, 5.775], [10.87, 8.155, 6.075], [7.173, 6.516, 0.618], [8.026, 2.147, 3.836], [3.454, 9.812, 5.161], [6.771, 10.848, 8.411], [2.335, 1.887, 6.035], [6.206, 0.128, 2.832], [8.489, 4.105, 10.77], [0.985, 10.49, 5.53], [9.228, 1.08, 1.453], [1.267, 4.559, 5.572], [4.986, 5.783, 9.868], [3.0, 7.722, 10.051], [7.985, 3.242, 6.996], [6.961, 4.906, 3.513], [6.503, 0.852, 0.303], [1.34, 10.989, 8.43], [3.401, 3.994, 1.634], [0.536, 2.835, 1.635], [0.686, 1.777, 4.319], [10.894, 8.757, 0.944], [10.946, 6.092, 3.728], [3.85, 4.015, 7.375], [10.343, 4.319, 7.495], [1.242, 8.712, 3.648], [6.537, 7.804, 4.794], [7.733, 9.371, 1.848]], "Ta": [[10.585, 9.498, 4.542], [6.127, 1.302, 4.269], [5.713, 10.153, 1.172], [8.916, 3.746, 8.777], [7.898, 3.968, 4.877], [0.982, 4.684, 8.876], [9.406, 10.091, 1.567], [0.398, 7.353, 2.501], [4.871, 4.32, 2.705], [6.828, 7.139, 6.488], [2.499, 0.487, 4.689], [10.576, 7.555, 10.332], [3.063, 4.913, 5.888], [6.689, 5.168, 10.518]], "Y": [[2.503, 9.907, 10.078], [8.346, 0.823, 7.061], [7.432, 2.489, 1.435], [3.48, 8.09, 3.785], [2.574, 1.818, 1.034], [10.562, 0.913, 9.757], [10.52, 5.989, 5.848], [3.966, 6.899, 8.259], [6.832, 7.301, 2.644], [3.362, 6.073, 0.489], [2.967, 1.667, 8.11], [5.11, 10.39, 6.746]]}}, "run_times": ["melt and quench on the learned potential PET-MAD-S 1.6 (with VASP's single points, to correct its pressure), 6 runs (100 to 103 atoms): 3,856 to 8,103 s each on 4 vCPUs (AMD EPYC, Intel Xeon).", "r²SCAN+rVV10 relaxation in VASP, 6 runs (100 to 103 atoms): 503 to 2,068 s each on 16 vCPUs (AMD EPYC, Intel Xeon).", "r²SCAN response to a field in VASP, 4 runs (100 to 103 atoms): 1,007 to 2,556 s each on 16 vCPUs (AMD EPYC, Intel Xeon).", "r²SCAN+rVV10 force constants in VASP, 4 runs (100 to 103 atoms): 509 to 811 s each on 16 vCPUs (AMD EPYC, Intel Xeon).", "r²SCAN+rVV10 elastic constants in VASP, 6 runs (100 to 103 atoms): 824 to 1,375 s each on 16 vCPUs (AMD EPYC, Intel Xeon).", "HSE06 levels in VASP, 4 runs (100 to 103 atoms): 391 to 502 s each on 16 vCPUs (AMD EPYC, Intel Xeon).", "r²SCAN optical spectrum in VASP, 4 runs (100 to 103 atoms): 721 to 1,151 s each on 16 vCPUs (AMD EPYC, Intel Xeon)."]}